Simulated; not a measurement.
{"material": "amorphous SiO₂/largely crystalline HfO₂ with an oxide layer of 50% Li and 50% U", "family": "dipole layers between amorphous silica and largely crystalline hafnia", "design": {"dopant": "Li", "codopant": "U", "share": 50}, "added_cations_1e14_per_cm2": {"Li": 3.63, "U": 3.63}, "method": "Learned potentials made this structure. NEP89 quenched the two films, and PET-MAD relaxed them, and then, with every mass set to 25 u, melted the middle of the stack at 5000 K, held it at 3200 K for 4.5 ps, cooled it to 1400 K in 9 ps and then to 100 K, and relaxed it. r²SCAN at 500 eV (PAW, Γ point, dipole correction) then relaxed it for up to 12 steps, towards 0.12 eV/Å. Atoms tagged 0 stayed where the potentials put them, and those tagged 2 moved as one body. The undoped stacks' and crystalline oxides' values were calculated beforehand in the DFT code, with the same PAW files. A threshold shift is the vacuum step of a blank, which is the same stack with a layer of HfO₂, less this stack's.", "check_against_measurements": "This method missed its check: for six elements, differences between mean shifts were 0.32 V off, where 0.25 was allowed and predicting no change gives 0.44. That supports a large change's direction, and not its size. The other quantities are unchecked. No measured shift was compared for Li. No measured shift was compared for U.", "limits": "There is no silicon channel, gate metal or fixed charge, and the layer was put at the interface by hand. The potentials have no explicit long-range electrostatics. PET-MAD's energies favour large dipoles more than r²SCAN's do, so it probably exaggerates differences between layers. The slab's free faces can set its gap. The melt's height is fixed by an assumed volume for each oxide, which the added thickness mostly repeats.", "note": "This is one small glass. Its step scatters from glass to glass by 0.6 to 1.2 V, depending on the layer, so only the mean of many is a prediction. A state's shares are as the DFT code divides it among the atoms, and another division would give other shares.", "zero_of_the_shifts": "The blank only adds HfO₂ to HfO₂, which should shift nothing, yet its vacuum step lies 0.26 ± 0.05 V from that of the stack with no layer, for an unknown cause. So the zero of these shifts is unsure by about that much, and those from the blank were mostly more negative than the measured ones.", "threshold_shift_of_all_cells_V": {"mean": -0.603, "standard_error": 0.077, "cells": 122, "mean_from_the_stack_with_no_layer": -0.338}, "r2SCAN": {"vacuum_step_hafnia_less_silica_eV": -0.282, "slab_gap_eV": 0.963, "highest_filled_state_shares": {"O": 0.95, "Si": 0.0, "Hf": 0.05, "Li": 0.0, "U": 0.0}, "lowest_empty_state_shares": {"O": 0.12, "Si": 0.0, "Hf": 0.0, "Li": 0.0, "U": 0.87}, "threshold_shift_V": -1.579, "largest_force_left_eV_per_angstrom": 0.116, "dopants": {"Li": {"effective_coordination_number": 3.42, "oxygen_bond_angstrom": 1.956, "share_of_its_oxygens_on_Si": 0.23, "share_of_its_oxygens_on_Hf": 0.54}, "U": {"effective_coordination_number": 4.86, "oxygen_bond_angstrom": 2.053, "share_of_its_oxygens_on_Si": 0.45, "share_of_its_oxygens_on_Hf": 0.41}}, "Si_O_Si_bridges": 42, "oxygens_on_one_Si": 12, "O_O_bonds": 0}, "structure_from_the_learned_potentials": {"cell_angstrom": [10.5, 10.5, 29.0], "elements": "O O O O Si O Si O O O O O Si O O Si Si Si O Si Si O O O Si O Si O O Si O O O Si O O O O O Si Si O O Si O O O O O Si Si O O O O O O Si Si O Si O O O Si Si O O Si O O Si O Hf Hf O O O O O O O O O O O O Hf O O Hf Hf O O O Hf Hf O O Hf O Hf Hf O Hf Hf Hf Hf O O Hf O Hf O O O O O O O O O O Hf O O O O Hf Hf Hf Hf O O O O Hf O Hf O O Hf O O Li O O U O U Li O Li O O O O O O O O U O Li U O", "tags": "0100111100100001010001101111000100100000111011001000101111110001101011012121122222111221122212221112111211211122221211112111212221121222222121111111111111111111111111", "positions_angstrom": [[7.958, 3.794, 7.686], [6.164, 8.567, 10.106], [5.118, 6.359, 5.386], [9.864, 5.05, 6.135], [2.868, 9.803, 9.53], [0.946, 3.438, 10.024], [2.865, 5.584, 12.359], [8.817, 10.036, 13.832], [9.252, 0.925, 7.837], [0.346, 1.408, 5.704], [3.959, 5.183, 11.186], [6.62, 9.999, 7.7], [1.799, 3.466, 8.648], [5.679, 4.941, 7.474], [5.818, 0.955, 5.526], [1.382, 8.243, 11.474], [1.825, 1.175, 6.382], [6.253, 8.688, 11.734], [1.164, 7.209, 6.592], [4.845, 2.131, 6.077], [5.746, 4.946, 5.842], [6.137, 3.887, 9.772], [9.326, 2.338, 14.235], [1.703, 10.051, 6.387], [3.615, 2.025, 10.274], [5.096, 8.066, 12.68], [7.864, 6.367, 11.744], [6.372, 6.034, 11.188], [5.318, 7.782, 7.715], [0.31, 5.913, 7.166], [3.46, 8.271, 6.041], [2.922, 2.483, 11.665], [8.858, 8.914, 8.866], [5.643, 9.071, 8.648], [2.664, 9.103, 10.951], [2.117, 8.838, 8.466], [7.311, 4.863, 5.377], [4.976, 3.59, 5.325], [1.847, 2.175, 7.67], [2.095, 8.552, 6.867], [9.595, 7.55, 9.449], [0.436, 9.061, 12.466], [9.793, 0.24, 10.545], [9.296, 1.217, 6.207], [4.685, 7.557, 15.558], [3.362, 3.291, 9.233], [4.357, 10.012, 8.966], [9.771, 6.56, 8.192], [8.819, 6.563, 10.491], [6.4, 3.652, 8.158], [5.002, 7.804, 6.115], [8.697, 2.614, 5.631], [0.495, 7.813, 10.189], [8.28, 0.032, 5.658], [2.571, 0.869, 9.769], [5.825, 3.927, 12.515], [1.629, 4.519, 12.421], [8.867, 0.071, 9.225], [6.634, 1.102, 11.125], [2.088, 6.964, 12.14], [6.719, 10.214, 6.062], [3.318, 1.574, 5.804], [5.481, 2.404, 7.587], [0.333, 2.193, 12.105], [1.466, 3.179, 11.546], [8.514, 4.124, 6.189], [5.138, 1.615, 10.663], [6.064, 8.851, 5.438], [5.521, 4.662, 11.089], [7.603, 7.893, 12.321], [1.253, 4.799, 7.899], [2.009, 0.398, 15.41], [6.229, 2.498, 21.851], [8.774, 9.66, 19.508], [7.694, 2.496, 23.244], [7.708, 0.869, 19.405], [8.237, 3.777, 16.096], [0.976, 5.999, 21.854], [0.976, 9.503, 21.851], [0.979, 2.502, 21.861], [8.952, 9.512, 21.653], [3.74, 7.752, 23.61], [3.636, 5.658, 13.791], [3.614, 0.686, 15.367], [1.905, 9.398, 19.005], [6.546, 4.244, 23.673], [3.703, 9.513, 21.654], [10.121, 2.919, 16.058], [6.48, 9.935, 16.166], [3.738, 4.25, 23.62], [5.116, 7.747, 22.144], [7.699, 5.996, 23.242], [6.085, 4.817, 15.21], [1.301, 7.751, 23.663], [8.954, 2.5, 21.662], [5.11, 0.749, 22.143], [6.358, 8.02, 17.111], [7.336, 8.637, 18.696], [6.481, 1.93, 14.704], [10.36, 0.752, 22.146], [4.669, 9.212, 17.676], [6.665, 4.568, 17.318], [3.852, 9.591, 19.485], [6.552, 7.747, 23.669], [4.035, 5.896, 19.364], [5.019, 0.67, 16.766], [7.699, 9.5, 23.24], [3.97, 2.577, 19.213], [9.956, 2.336, 17.951], [7.125, 7.393, 15.141], [2.448, 5.999, 23.24], [6.226, 9.498, 21.854], [2.447, 2.5, 23.248], [8.986, 4.251, 23.617], [4.677, 7.781, 20.003], [1.295, 0.749, 23.672], [1.861, 2.556, 19.256], [10.178, 4.279, 19.99], [4.826, 0.772, 20.066], [4.956, 4.226, 20.066], [8.986, 0.748, 23.618], [9.781, 7.764, 19.902], [2.086, 6.104, 19.362], [8.944, 5.943, 19.338], [6.543, 0.749, 23.669], [2.169, 6.948, 16.825], [3.737, 0.752, 23.617], [1.298, 4.253, 23.675], [10.364, 7.752, 22.141], [8.786, 2.455, 19.585], [1.141, 0.822, 18.418], [10.362, 4.248, 22.149], [7.703, 4.072, 19.03], [8.953, 6.002, 21.657], [8.991, 7.753, 23.61], [3.706, 5.996, 21.657], [2.448, 9.503, 23.238], [3.704, 2.504, 21.662], [5.111, 4.245, 22.148], [10.354, 5.928, 18.017], [6.227, 5.995, 21.858], [1.303, 4.484, 18.485], [7.736, 6.253, 17.69], [10.283, 0.795, 20.046], [2.407, 5.37, 15.704], [5.445, 2.523, 17.625], [7.429, 0.697, 9.767], [10.01, 0.517, 12.763], [3.312, 0.85, 18.102], [0.692, 8.021, 17.442], [8.836, 8.184, 14.578], [9.995, 7.803, 16.016], [3.348, 8.441, 16.356], [5.296, 6.13, 17.742], [10.066, 9.804, 17.922], [8.173, 5.277, 12.917], [3.314, 4.263, 18.143], [1.006, 4.223, 16.399], [1.141, 1.412, 16.39], [1.235, 0.584, 14.012], [7.594, 2.008, 12.079], [7.404, 3.353, 13.886], [1.82, 9.471, 16.15], [7.025, 0.03, 14.483], [5.569, 6.581, 14.173], [6.403, 10.267, 12.068]]}, "structure_after_r2SCAN": {"cell_angstrom": [10.5, 10.5, 29.0], "elements": "O O O O Si O Si O O O O O Si O O Si Si Si O Si Si O O O Si O Si O O Si O O O Si O O O O O Si Si O O Si O O O O O Si Si O O O O O O Si Si O Si O O O Si Si O O Si O O Si O Hf Hf O O O O O O O O O O O O Hf O O Hf Hf O O O Hf Hf O O Hf O Hf Hf O Hf Hf Hf Hf O O Hf O Hf O O O O O O O O O O Hf O O O O Hf Hf Hf Hf O O O O Hf O Hf O O Hf O O Li O O U O U Li O Li O O O O O O O O U O Li U O", "tags": "0100111100100001010001101111000100100000111011001000101111110001101011012121122222111221122212221112111211211122221211112111212221121222222121111111111111111111111111", "positions_angstrom": [[7.958, 3.794, 7.686], [6.217, 8.575, 10.064], [5.118, 6.359, 5.386], [9.864, 5.05, 6.135], [2.859, 9.805, 9.528], [0.889, 3.434, 9.972], [2.766, 5.631, 12.31], [8.656, 10.139, 13.686], [9.252, 0.925, 7.837], [0.346, 1.408, 5.704], [3.867, 5.254, 11.125], [6.62, 9.999, 7.7], [1.799, 3.466, 8.648], [5.679, 4.941, 7.474], [5.818, 0.955, 5.526], [1.311, 8.295, 11.47], [1.825, 1.175, 6.382], [6.174, 8.714, 11.676], [1.164, 7.209, 6.592], [4.845, 2.131, 6.077], [5.746, 4.946, 5.842], [6.093, 3.876, 9.761], [9.121, 2.377, 14.104], [1.703, 10.051, 6.387], [3.532, 2.024, 10.294], [4.933, 8.083, 12.471], [7.776, 6.386, 11.691], [6.308, 6.055, 11.086], [5.318, 7.782, 7.715], [0.31, 5.913, 7.166], [3.46, 8.271, 6.041], [2.784, 2.471, 11.661], [8.858, 8.914, 8.866], [5.643, 9.071, 8.648], [2.602, 9.149, 10.961], [2.117, 8.838, 8.466], [7.311, 4.863, 5.377], [4.976, 3.59, 5.325], [1.847, 2.175, 7.67], [2.095, 8.552, 6.867], [9.58, 7.552, 9.441], [0.307, 9.106, 12.421], [9.766, 0.293, 10.486], [9.296, 1.217, 6.207], [4.495, 7.825, 15.21], [3.339, 3.3, 9.258], [4.357, 10.012, 8.966], [9.771, 6.56, 8.192], [8.79, 6.593, 10.493], [6.4, 3.652, 8.158], [5.002, 7.804, 6.115], [8.697, 2.614, 5.631], [0.476, 7.834, 10.164], [8.28, 0.032, 5.658], [2.531, 0.866, 9.735], [5.697, 3.985, 12.455], [1.534, 4.574, 12.342], [8.817, 0.073, 9.191], [6.547, 1.117, 11.095], [1.998, 7.021, 12.15], [6.719, 10.214, 6.062], [3.318, 1.574, 5.804], [5.481, 2.404, 7.587], [0.113, 2.361, 12.049], [1.351, 3.214, 11.511], [8.514, 4.124, 6.189], [5.051, 1.623, 10.666], [6.064, 8.851, 5.438], [5.421, 4.704, 11.019], [7.483, 7.897, 12.302], [1.253, 4.799, 7.899], [1.931, 0.671, 15.152], [6.023, 2.905, 21.481], [8.605, 10.044, 19.148], [7.488, 2.903, 22.873], [7.553, 1.248, 18.942], [8.052, 3.984, 15.773], [0.77, 6.406, 21.484], [0.77, 9.91, 21.48], [0.773, 2.908, 21.49], [8.746, 9.918, 21.283], [3.534, 8.159, 23.24], [3.549, 5.68, 13.732], [3.518, 0.98, 15.036], [1.739, 9.788, 18.732], [6.34, 4.651, 23.303], [3.497, 9.92, 21.284], [10.037, 3.226, 15.763], [6.358, 10.168, 15.89], [3.532, 4.657, 23.25], [4.91, 8.154, 21.774], [7.493, 6.402, 22.872], [5.867, 4.978, 15.1], [1.095, 8.158, 23.293], [8.748, 2.906, 21.291], [4.904, 1.156, 21.773], [6.172, 8.333, 16.891], [7.139, 8.975, 18.454], [6.212, 2.066, 14.691], [10.154, 1.158, 21.775], [4.492, 9.566, 17.333], [6.289, 4.882, 17.216], [3.681, 9.991, 19.14], [6.346, 8.153, 23.299], [3.736, 6.305, 19.061], [4.936, 1.012, 16.428], [7.493, 9.907, 22.87], [3.755, 2.94, 18.89], [9.867, 2.768, 17.637], [6.929, 7.54, 14.969], [2.242, 6.406, 22.87], [6.02, 9.905, 21.484], [2.241, 2.907, 22.878], [8.78, 4.657, 23.247], [4.46, 8.161, 19.624], [1.088, 1.155, 23.302], [1.692, 2.897, 18.916], [9.982, 4.657, 19.639], [4.653, 1.183, 19.691], [4.768, 4.635, 19.643], [8.78, 1.155, 23.248], [9.634, 8.144, 19.493], [1.788, 6.447, 19.051], [8.739, 6.309, 19.015], [6.337, 1.156, 23.299], [2.062, 7.282, 16.595], [3.53, 1.158, 23.246], [1.092, 4.659, 23.304], [10.158, 8.158, 21.771], [8.621, 2.815, 19.242], [0.987, 1.149, 18.076], [10.156, 4.655, 21.779], [7.514, 4.423, 18.771], [8.747, 6.408, 21.287], [8.784, 8.159, 23.24], [3.5, 6.403, 21.287], [2.241, 9.91, 22.868], [3.497, 2.91, 21.292], [4.905, 4.652, 21.778], [10.12, 6.27, 17.636], [6.021, 6.401, 21.488], [1.054, 4.812, 18.153], [7.46, 6.572, 17.453], [10.098, 1.187, 19.678], [2.581, 5.509, 15.81], [5.271, 2.912, 17.326], [7.382, 0.695, 9.764], [9.904, 0.575, 12.65], [3.159, 1.223, 17.726], [0.545, 8.304, 17.225], [8.659, 8.274, 14.364], [9.887, 8.175, 15.757], [3.205, 8.735, 16.077], [5.018, 6.483, 17.426], [9.921, 10.173, 17.582], [8.047, 5.331, 12.897], [3.073, 4.66, 17.75], [0.858, 4.574, 16.056], [1.025, 1.75, 16.022], [1.176, 0.718, 13.72], [7.465, 2.026, 12.065], [7.254, 3.441, 13.855], [1.704, 9.802, 15.961], [6.85, 0.195, 14.2], [5.423, 6.678, 14.019], [6.307, 10.282, 12.041]]}, "run_times": ["melt and quench of 2 cells with the learned potential PET-MAD, 64 runs (166 atoms): 2,204 to 5,526 s each on 4 vCPUs (AMD EPYC, Intel Xeon).", "r²SCAN relaxation, 127 runs (166 atoms): 460 to 5,782 s each on 16 vCPUs (AMD EPYC, Intel Xeon).", "HSE06 single point, 4 runs (166 atoms): 668 to 1,312 s each on 16 vCPUs (AMD EPYC, Intel Xeon)."]}